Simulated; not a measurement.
{"formula": "FeB12H12", "space_group": "P-1", "property": "relaxed structure and formation energy", "method": {"name": "r²SCAN+rVV10", "program": "dft", "known_error": "On molecular and organic crystals with hydrogen in our tests, none with a Hubbard U, it put 14 formation energies 0.1 eV per atom below their measured enthalpies, and made volumes 5% too small, on average. Its competing phases and elements may have used any of our builds. Put on one zero, their energies agreed within 0.13 meV per atom in nine of ten, but about one magnetic run in fifty ended in another state."}, "notes": ["A learned potential took the relaxation's first steps, and DFT finished it. No distortion of lower symmetry was looked for, except any that an order of spins or orbitals brings, so the crystal may be unstable against one.", "The hull is built from a list of measured and predicted phases of these elements, in the same method. Most of those were relaxed by a learned potential and then loosely by DFT, which in a few left the potential's cell as it was.", "In our tests the cohesive energies of 22 transition metals missed by 0.4 eV per atom on average, and a compound carries its elements' errors in proportion.", "The formation energy leaves out zero-point energy, which matters with so much hydrogen.", "A label such as B1 counts that element's sites, in the structure's order.", "Its gap is called direct or indirect in the zone of the magnetic cell, which is twice as large as the crystal's primitive cell and folds its bands.", "Without a U, the gap in r²SCAN+rVV10 of a compound with moments on an open d shell can be several times too narrow.", "r²SCAN+rVV10 can choose the wrong magnetic order, or give one to a crystal that really has none."], "values": {"formation_energy_eV_per_atom": -0.145, "energy_above_hull_meV_per_atom": 0, "cohesive_energy_eV_per_atom": 4.49, "band_gap_eV": 1.0, "gap_is_direct": false, "least_direct_gap_eV": 1.03, "density_g_per_cm3": 1.45, "volume_Å3_per_atom": 9.04, "magnetic_order": "antiferromagnetic", "kind_of_order_is_decided_in_this_method": true, "net_moment_μB_per_formula_unit": 0.0, "dimensions_of_bonding": 1, "is_polar": false, "nearest_neighbours_Å": {"B–H": 1.19, "Fe–H": 1.99}, "neighbours": {"Fe": "6 H at 1.99 to 2.02 Å [FeH₆ octahedron, angles 83 to 97°]", "B1, B2, B3, B4, B5, B6, B7, B8, B9, B10, B11 and B12": "1 H at 1.19 to 1.22 Å and 5 B at 1.75 to 1.81 Å", "H1, H2, H3, H6, H11 and H12": "1 B at 1.22 Å and 1 Fe at 1.99 to 2.02 Å", "H4, H5, H7, H8, H9 and H10": "1 B at 1.19 Å"}, "shortest_distances_of_other_pairs_Å": {"Fe–B": 2.27}, "lowest_mixture_of_other_formulas": [{"formula": "B14H16", "space_group": "C2/c", "share_of_atoms": 0.9, "formation_energy_eV_per_atom": -0.097, "structure_is_by_analogy": true}, {"formula": "FeB", "space_group": "Cmcm", "share_of_atoms": 0.08, "formation_energy_eV_per_atom": -0.281, "structure_is_from": "the Materials Project"}, {"formula": "B", "share_of_atoms": 0.02}], "energy_above_that_mixture_meV_per_atom": -35}, "structure": {"cell": {"a": 6.499, "b": 6.666, "c": 11.423, "alpha": 80.45, "beta": 79.11, "gamma": 69.33}, "sites": [["Fe", "2i", 0.1876, 0.2028, 0.2374], ["B", "2i", 0.0372, 0.5694, 0.2021], ["B", "2i", 0.0402, 0.9331, 0.2958], ["B", "2i", 0.0542, 0.1486, 0.8189], ["B", "2i", 0.0564, 0.2866, 0.6695], ["B", "2i", 0.1849, 0.4806, 0.329], ["B", "2i", 0.1875, 0.6993, 0.0877], ["B", "2i", 0.1879, 0.7056, 0.3877], ["B", "2i", 0.1907, 0.9243, 0.1462], ["B", "2i", 0.3352, 0.472, 0.1796], ["B", "2i", 0.3382, 0.8355, 0.2733], ["B", "2i", 0.4297, 0.5533, 0.2943], ["B", "2i", 0.4316, 0.6919, 0.145], ["H", "2i", 0.0606, 0.8921, 0.6663], ["H", "2i", 0.0617, 0.5404, 0.8218], ["H", "2i", 0.1862, 0.3113, 0.3902], ["H", "2i", 0.1884, 0.6939, 0.9843], ["H", "2i", 0.1886, 0.7094, 0.4911], ["H", "2i", 0.1908, 0.093, 0.0845], ["H", "2i", 0.2206, 0.0425, 0.858], ["H", "2i", 0.224, 0.2818, 0.6052], ["H", "2i", 0.4009, 0.3121, 0.9192], ["H", "2i", 0.4046, 0.5533, 0.666], ["H", "2i", 0.4358, 0.297, 0.1417], ["H", "2i", 0.4371, 0.9455, 0.2969]], "relaxed_in": "r²SCAN+rVV10", "before_relaxation": {"source": "a guess, made by putting other elements into another crystal's structure, and relaxing or resizing it with learned potentials", "space_group": "C2/c", "cell": {"a": 6.777, "b": 13.131, "c": 12.879, "beta": 99.67}, "sites": [["Fe", "4e", 0, 0.1586, 0.25], ["B", "8f", 0.0108, 0.3424, 0.6166], ["B", "8f", 0.0649, 0.2303, 0.8179], ["B", "8f", 0.0649, 0.4545, 0.8179], ["B", "8f", 0.181, 0.2739, 0.7122], ["B", "8f", 0.181, 0.4109, 0.7122], ["B", "8f", 0.2153, 0.3424, 0.8352], ["H", "8f", 0.0242, 0.3425, 0.526], ["H", "8f", 0.1123, 0.1537, 0.8639], ["H", "8f", 0.1119, 0.4688, 0.3639], ["H", "8f", 0.1183, 0.1578, 0.1099], ["H", "8f", 0.1759, 0.0431, 0.3128], ["H", "8f", 0.1761, 0.2724, 0.3127]]}}, "notes_on_the_results": {"notes": ["The crystal's relaxation began in space group C2/c with 50 atoms in the primitive cell, and didn't keep that symmetry.", "The strongest bonds, judged by their lengths, form chains, and the shortest contact between those is H–H at 2.38 Å. Between atoms other than H it is B–B at 3.89 Å.", "The formation energy is relative to ferromagnetic bcc Fe, α-rhombohedral B and H₂ molecules.", "No other structure of this formula was found to lie lower."]}, "run_times": {"relaxation_and_ground_state": ["The learned potential PET-OMat, first guess at the structure, which DFT may not use (50 atoms): 11 s on 4 vCPUs (AMD EPYC).", "r²SCAN+rVV10 single point, 35 runs: from 6 s (50 atoms, 30 k-points, light settings) to 52 s (100 atoms, 54 k-points, spin-polarised, light settings) on 16 vCPUs (AMD EPYC), summing to 14 min.", "r²SCAN+rVV10 relaxation, 15 runs (spin-polarised): from 12 s (50 atoms, 45 k-points, 2 steps) to 1.9 min (100 atoms, 48 k-points, 5 steps) on 16 vCPUs (AMD EPYC), summing to 17 min.", "r²SCAN+rVV10 single point with band energies, 2 runs (100 atoms, 48 k-points, spin-polarised): 1.9 min (bands at 51 k-points) and 2.7 min (bands at 85 k-points) on 16 vCPUs (AMD EPYC).", "Together these used 9.4 vCPU-hours."]}}